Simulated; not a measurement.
{"formula": "Ca3As4", "space_group": "Fdd2", "property": "relaxed structure and formation energy", "method": {"name": "r²SCAN+rVV10", "program": "dft", "known_error": "On compounds with a large volume per atom in our tests, it missed measured formation enthalpies by 0.06 eV per atom and volumes by 1.7% on average. Its competing phases and elements may have used any of our builds. Put on one zero, their energies agreed within 0.13 meV per atom in nine of ten, but about one magnetic run in fifty ended in another state."}, "notes": ["A learned potential took the relaxation's first steps, and DFT finished it. No distortion of lower symmetry was looked for, except any that an order of spins or orbitals brings, so the crystal may be unstable against one.", "The hull is built from a list of measured and predicted phases of these elements, in the same method. Most of those were relaxed by a learned potential and then loosely by DFT, which in a few left the potential's cell as it was.", "A label such as Ca1 counts that element's sites, in the structure's order.", "The formation energy is relative to fcc Ca and grey As.", "Our list of phases has no other structure of this formula, so none was compared."], "caution": "Some of these results are doubtful; see the notes after them.", "structure": {"cell": {"a": 14.242, "b": 16.889, "c": 5.686}, "sites": [["Ca", "8a", 0, 0, 0], ["Ca", "16b", 0.0045, 0.1669, 0.4563], ["As", "16b", 0.0831, 0.3312, 0.4636], ["As", "16b", 0.0889, 0.4949, 0.0034]], "relaxed_in": "r²SCAN+rVV10", "before_relaxation": {"source": "a calculated one, made by putting other elements into a structure from the Materials Project or the Crystallography Open Database and relaxing it with the learned potential PET-OMat", "space_group": "Fdd2", "cell": {"a": 14.303, "b": 17.16, "c": 5.776}, "sites": [["Ca", "8a", 0, 0, 0], ["Ca", "16b", 0.0056, 0.167, 0.4504], ["As", "16b", 0.0817, 0.331, 0.4622], ["As", "16b", 0.089, 0.494, 0.0026]]}}, "values": {"formation_energy_eV_per_atom": -1.117, "energy_above_hull_meV_per_atom": 3, "cohesive_energy_eV_per_atom": 3.82, "band_gap_eV": 0.68, "gap_is_direct": false, "least_direct_gap_eV": 0.95, "density_g_per_cm3": 4.08, "volume_Å3_per_atom": 24.42, "magnetic_order": "none", "dimensions_of_bonding": 3, "is_polar": true, "nearest_neighbours_Å": {"As–As": 2.46, "Ca–As": 2.99}, "neighbours": {"Ca1": "8 As at 3.00 to 3.13 Å", "Ca2": "8 As at 2.99 to 3.16 Å", "As1": "1 As at 2.46 Å and 6 Ca at 2.99 to 3.14 Å", "As2": "2 As at 2.46 and 2.54 Å (114° apart) and 6 Ca at 3.02 to 3.16 Å"}, "shortest_distances_of_other_pairs_Å": {"Ca–Ca": 3.83}, "lowest_mixture_of_other_formulas": [{"formula": "Ca2As3", "space_group": "P2/c", "share_of_atoms": 0.714, "formation_energy_eV_per_atom": -1.051, "structure_is_from": "the Materials Project"}, {"formula": "CaAs", "space_group": "P-62m", "share_of_atoms": 0.286, "formation_energy_eV_per_atom": -1.292, "structure_is_from": "the Materials Project"}], "energy_above_that_mixture_meV_per_atom": 3}, "notes_on_the_results": {"notes": ["With a gap as narrow as this crystal's, r²SCAN+rVV10 can put the wrong valley lowest, as it does in Ge.", "Through its 8 As, Ca1 shares faces with 6 Ca, edges with 6 Ca, and corners with 8 Ca. Through its 8 As, Ca2 shares faces with 7 Ca, edges with 5 Ca, and corners with 8 Ca.", "The relaxed crystal is itself among the listed phases, one built by analogy with a form of Eu₃As₄.", "No moments survive from a start with parallel spins.", "The band gap is indirect, from a point near k = (0, 0.08, 0.43) to Γ. The least direct gap lies at Γ. Here k is in the reciprocal axes of the conventional cell.", "At its size, the gap in r²SCAN+rVV10 is typically 20 to 40% too narrow, by our tests, and can be under half the real one."]}, "run_times": {"relaxation_and_ground_state": ["The learned potential PET-MAD, first guess at the structure, which DFT may not use (14 atoms): 18 s on 4 vCPUs (AMD EPYC).", "r²SCAN+rVV10 single point (14 atoms, 24 k-points, spin-polarised): 26 s on 4 vCPUs (AMD EPYC).", "r²SCAN+rVV10 single point (14 atoms, 160 k-points): 15 s on 16 vCPUs (AMD EPYC).", "r²SCAN+rVV10 relaxation (14 atoms, 48 k-points, 7 steps): 16 s on 16 vCPUs (AMD EPYC).", "r²SCAN+rVV10 single point with band energies, 2 runs (14 atoms, 81 k-points): 14 s (bands at 18 k-points) and 34 s (bands at 77 k-points) on 16 vCPUs (AMD EPYC).", "Together these used 24 vCPU-minutes."]}}